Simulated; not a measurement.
{"formula": "VO(HPO4)·4H2O", "space_group": "P-1", "property": "relaxed structure and formation energy", "method": {"name": "r²SCAN+U+rVV10 (U = 1 eV on V)", "program": "dft", "known_error": "On molecular and organic crystals with hydrogen in our tests, none with a Hubbard U, it put 14 formation energies 0.1 eV per atom below their measured enthalpies, and made volumes 5% too small, on average. Its competing phases and elements may have used any of our builds. Put on one zero, their energies agreed within 0.13 meV per atom in nine of ten, but about one magnetic run in fifty ended in another state."}, "notes": ["The hull is built from a list of measured and predicted phases of these elements, in the same method. Most of those were relaxed by a learned potential and then loosely by DFT, which in a few left the potential's cell as it was.", "The energies of the metals with a U, and of O₂, F₂ and Cl₂, each have a shift that is fitted to measured formation enthalpies.", "The formation energy leaves out zero-point energy, which matters with so much hydrogen.", "A label such as V1 counts that element's sites, in the structure's order.", "The formation energy is relative to V's fitted energy, H₂ molecules, black P (measured enthalpies usually start from red P or else from white P, which lies higher) and O₂'s fitted energy.", "Our list of phases has no other structure of this formula, so none was compared.", "In our tests on six oxides and oxyhalides of Ti or V with one d electron, the gap in r²SCAN with a U was 0.1 to 0.7 eV too narrow in three, but about 0.8 too wide in the three whose measured gaps are only 0.1 to 0.2 eV.", "r²SCAN+U+rVV10 can choose the wrong magnetic order, or give one to a crystal that really has none.", "A U can give moments to a compound with one d electron that really has none, as it does the metal SrVO₃, and VO₂, whose ions really pair."], "caution": "Some of these results are doubtful; see the notes after them.", "values": {"formation_energy_eV_per_atom": -1.545, "energy_above_hull_meV_per_atom": 3, "band_gap_eV": 2.34, "gap_is_direct": false, "least_direct_gap_eV": 2.35, "density_g_per_cm3": 2.34, "volume_Å3_per_atom": 8.34, "magnetic_order": "ferromagnetic", "kind_of_order_is_decided_in_this_method": false, "net_moment_μB_per_formula_unit": 1.0, "dimensions_of_bonding": 1, "is_polar": false, "nearest_neighbours_Å": {"H–O": 0.97, "P–O": 1.52, "V–O": 1.59}, "neighbours": {"V1 and V2": "6 O (1 at 1.59 to 1.60 and 5 at 1.99 to 2.26 Å) [VO₆ octahedron, uneven bonds, angles 78 to 103°]", "H1, H2, H7, H8, H11, H13 and H16": "1 O at 0.99 to 1.01 Å, facing 1 O at 1.61 to 1.72 Å (O–H···O 167 to 177°)", "H3, H4, H5, H6, H9, H10, H12, H14, H17 and H18": "1 O at 0.97 to 0.99 Å, facing 1 O at 1.75 to 1.95 Å (O–H···O 145 to 174°)", "H15": "1 O at 0.97 Å, facing 1 O at 2.20 Å (O–H···O 120°)", "P1 and P2": "4 O at 1.52 to 1.59 Å", "O1 and O15": "1 V at 1.59 to 1.60 Å", "O2, O3, O9, O12, O14 and O18": "1 P at 1.52 to 1.53 Å and 1 V at 1.99 to 2.01 Å (P–O–V 126 to 136°)", "O4 and O16": "1 H at 0.98 to 1.01 Å and 1 P at 1.58 to 1.59 Å", "O5, O7, O13 and O17": "2 H at 0.97 to 0.99 Å (105 to 109° apart)", "O6, O8, O10 and O11": "2 H at 0.97 to 1.00 Å (102 to 109° apart) and 1 V at 2.04 to 2.26 Å"}, "lowest_mixture_of_other_formulas": [{"formula": "VO(HPO4)·2H2O", "space_group": "P2_1/c", "share_of_atoms": 0.7, "formation_energy_eV_per_atom": -1.747, "structure_is_from": "the Materials Project"}, {"formula": "H2O", "space_group": "R-3", "share_of_atoms": 0.3, "formation_energy_eV_per_atom": -1.085, "structure_is_from": "the Materials Project"}], "energy_above_that_mixture_meV_per_atom": 3}, "structure": {"cell": {"a": 6.357, "b": 8.758, "c": 13.158, "alpha": 91.15, "beta": 104.78, "gamma": 108.6}, "sites": [["V", "2i", 0.0627, 0.3788, 0.3085], ["V", "2i", 0.3439, 0.0053, 0.1979], ["H", "2i", 0.0193, 0.1374, 0.6257], ["H", "2i", 0.0234, 0.7383, 0.1019], ["H", "2i", 0.1186, 0.8809, 0.5506], ["H", "2i", 0.178, 0.489, 0.539], ["H", "2i", 0.1356, -0.0239, 0.9586], ["H", "2i", 0.2399, 0.2785, 0.0573], ["H", "2i", 0.1877, 0.6764, 0.2635], ["H", "2i", 0.2547, 0.4395, 1.0047], ["H", "2i", 0.2873, 0.8587, 0.4885], ["H", "2i", 0.2932, 0.363, 0.5146], ["H", "2i", 0.2623, 0.7205, 0.1029], ["H", "2i", 0.2508, 0.6598, 0.9377], ["H", "2i", 0.3259, 0.6818, 0.3847], ["H", "2i", 0.3164, 0.3588, 0.7543], ["H", "2i", 0.394, 0.0648, -0.007], ["H", "2i", 0.3485, 0.1094, 0.5048], ["H", "2i", 0.4393, 0.2527, 0.4393], ["H", "2i", 0.4947, 0.6653, 0.0123], ["P", "2i", 0.1311, 1.0007, 0.7558], ["P", "2i", 0.4499, 0.6166, 0.7328], ["O", "2i", -0.021, 0.3649, 0.1821], ["O", "2i", 0.0346, 0.8568, 0.6696], ["O", "2i", 0.0228, 0.0127, 0.1696], ["O", "2i", 0.1427, 0.157, 0.6951], ["O", "2i", 0.1712, 0.91, 0.4873], ["O", "2i", 0.1787, 0.4132, 0.4834], ["O", "2i", 0.2242, 0.322, 0.9892], ["O", "2i", 0.1806, 0.6262, 0.3295], ["O", "2i", 0.2201, 0.6087, 0.6559], ["O", "2i", 0.1836, 0.7611, 0.1493], ["O", "2i", 0.2706, -0.0003, 0.0203], ["O", "2i", 0.374, 0.0274, 0.8244], ["O", "2i", 0.331, 0.6439, 0.0087], ["O", "2i", 0.3866, 0.3803, 0.335], ["O", "2i", 0.4014, 0.0032, 0.3227], ["O", "2i", 0.4164, 0.4631, 0.7958], ["O", "2i", 0.4582, 0.2207, 0.5111], ["O", "2i", 0.4548, 0.2413, 0.181]], "relaxed_in": "r²SCAN+U+rVV10 (U = 1 eV on V)", "before_relaxation": {"source": "a measured one from the Crystallography Open Database", "space_group": "P-1", "cell": {"a": 6.385, "b": 8.925, "c": 13.45, "alpha": 91.25, "beta": 103.65, "gamma": 108.93}, "sites": [["V", "2i", 0.0763, 0.3866, 0.3087], ["V", "2i", 0.3542, 0.0174, 0.1975], ["H", "2i", 0.0458, 0.1004, 0.6449], ["H", "2i", 0.06, 0.7319, 0.1126], ["H", "2i", 0.0956, 0.8662, 0.5221], ["H", "2i", 0.1743, 0.4691, 0.5163], ["H", "2i", 0.1771, 0.0007, 0.9817], ["H", "2i", 0.183, 0.308, 0.0366], ["H", "2i", 0.208, 0.6818, 0.2764], ["H", "2i", 0.2173, 0.4324, 0.9952], ["H", "2i", 0.233, 0.86, 0.4858], ["H", "2i", 0.2674, 0.3739, 0.5069], ["H", "2i", 0.2935, 0.7439, 0.116], ["H", "2i", 0.3047, 0.6837, 0.9582], ["H", "2i", 0.3123, 0.6843, 0.3749], ["H", "2i", 0.3294, 0.367, 0.7547], ["H", "2i", 0.36, 0.0786, 0.0131], ["H", "2i", 0.3769, 0.1293, 0.5121], ["H", "2i", 0.4543, 0.2376, 0.4553], ["H", "2i", 0.466, 0.6632, 0.0085], ["P", "2i", 0.1235, 0.9872, 0.7576], ["P", "2i", 0.4378, 0.6099, 0.7308], ["O", "2i", 0.0063, 0.3772, 0.1864], ["O", "2i", 0.0254, 0.8466, 0.6738], ["O", "2i", 0.0322, 0.0168, 0.1719], ["O", "2i", 0.1525, 0.1426, 0.6989], ["O", "2i", 0.1539, 0.9049, 0.4858], ["O", "2i", 0.1873, 0.4221, 0.4806], ["O", "2i", 0.1876, 0.3332, 0.9956], ["O", "2i", 0.1996, 0.6316, 0.3294], ["O", "2i", 0.2083, 0.5986, 0.6591], ["O", "2i", 0.2089, 0.7734, 0.1511], ["O", "2i", 0.273, 0.0133, 0.0234], ["O", "2i", 0.3582, 0.0051, 0.8245], ["O", "2i", 0.3622, 0.6631, 0.005], ["O", "2i", 0.3998, 0.3889, 0.3359], ["O", "2i", 0.4047, 0.0077, 0.3183], ["O", "2i", 0.4062, 0.4603, 0.7938], ["O", "2i", 0.4552, 0.216, 0.509], ["O", "2i", 0.4675, 0.2503, 0.1865]]}}, "measured": ["The calculation began from the structure of COD 8101425 (Fratzky et al., Zeitschrift für Kristallographie - New Crystal Structures 214, 9, 1999)."], "notes_on_the_results": {"notes": ["DFT reaches this structure both by itself and after a learned potential has taken the relaxation's first steps. No distortion of lower symmetry was looked for, except any that an order of spins or orbitals brings, so the crystal may be unstable against one.", "The lowest orders that were compared lie within 1 meV per magnetic atom of each other, so in this method the crystal would order only below about 10 K, if at all, unless other pairs of spins couple more strongly.", "Through its 6 O, each V shares corners with 3 P. Through its 4 O, each P shares corners with 3 V.", "The strongest bonds, judged by their lengths, form chains and separate H₂O groups, and the shortest contact between those is H–O at 1.61 Å. Between atoms other than H it is O–O at 2.60 Å.", "The magnetic order is undecided, since the lowest states are too close to rank with confidence.", "Occupations of the d shells' natural orbitals, out of 1 for each spin, with U = 1 eV on V: V1, majority 0.99, 0.37, 0.29, 0.28, 0.22 and minority 0.32, 0.22, 0.21 × 2, 0.08; V2, majority 0.99, 0.38, 0.29 × 2, 0.22 and minority 0.32, 0.22 × 2, 0.21, 0.07.", "The electrons with a U may settle in several states, and this is the lowest that a search found in this cell.", "The band gap is indirect, from Γ to the zone-boundary point k = (0, 0.5, 0). Both edges of the gap belong to the majority spin. The least direct gap within one spin lies at the zone-boundary point k = (0, 0.5, −0.5). Here k is in the reciprocal axes of the conventional cell."]}, "run_times": {"relaxation_and_ground_state": ["The learned potential PET-OMat, first guess at the structure, which DFT may not use (80 atoms): 43 s on 4 vCPUs (AMD EPYC).", "r²SCAN+U+rVV10 single point, 46 runs: from 10 s (80 atoms, 18 k-points, spin-polarised) to 45 s (160 atoms, 12 k-points, spin-polarised, light settings) on 16 vCPUs, summing to 23 min.", "r²SCAN+U+rVV10 search for the lowest filling of the orbitals, 3 runs (80 atoms, 6 k-points, spin-polarised, light settings): 16 to 39 s each on 16 vCPUs (AMD EPYC), summing to 82 s.", "r²SCAN+U+rVV10 relaxation, 6 runs (80 atoms, spin-polarised): from 56 s (12 k-points, 11 steps) to 2.1 min (72 k-points, 2 steps) on 16 vCPUs (AMD EPYC), summing to 8.5 min.", "r²SCAN+U+rVV10 single point with band energies, 2 runs (80 atoms, 72 k-points, spin-polarised): 2.2 min (bands at 94 k-points) and 2.5 min (bands at 90 k-points) on 16 vCPUs (AMD EPYC).", "Together these used 10 vCPU-hours."]}}